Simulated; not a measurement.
{"formula": "BiIrS", "space_group": "Pca2_1", "property": "Mössbauer parameters", "of": {"nucleus": "193Ir"}, "method": {"name": "r²SCAN", "program": "dft", "known_error": "These runs use's own PAW data, which differ from the ground state's."}, "notes": ["Spin–orbit coupling is left out, which can move the gradients at and beside Bi and Ir. In our tests it moved some heavy elements' by next to nothing, and Bi's in Bi₂Se₃ by over half."], "caution": "The crystal's structure or ground state is in some doubt; see the notes after the results.", "structure": {"cell": {"a": 6.198, "b": 6.178, "c": 6.202}, "sites": [["Bi", "4a", 0.1243, 0.1339, 0], ["Ir", "4a", 0.0189, 0.7222, 0.1188], ["S", "4a", 0.1194, 0.6218, 0.7451]], "relaxed_in": "r²SCAN", "starting_structure": "a calculated one from the Alexandria database"}, "values": {"sites": {"Ir": {"isomer_shift_mm_per_s": -1.02, "quadrupole_splitting_mm_per_s": -1.18, "Vzz_1e21_V_per_m2": -7.2, "asymmetry": 0.61, "Vzz_axis": "at 53° to its shortest bond (to S)"}}}, "ground_state": {"method": "r²SCAN", "program": "dft", "energy_above_hull_meV_per_atom": 18, "magnetic_order": "none"}, "notes_on_the_results": {"notes": ["The parameters are for atoms at rest. Velocities are for the γ ray of 73 keV. The splitting has the sign of eQVzz, for the ground level's tabulated quadrupole moment Q of +751 mb (Stone, IAEA, INDC(NDS)-0833, 2021).", "By Löwdin's projections in the DFT code, Ir's d orbitals hold 8.07 electrons, and dxy + dx²−y² − (dxz + dyz)/2 − dz² is −0.13, with z along the axis of Vzz. These counts move charge from anions to cations, so they compare only between sites with like neighbours, and to about 0.03 electron. A positive imbalance makes Vzz more positive, but uneven p orbitals, which aren't counted, often outweigh it.", "The isomer shift is against Ir metal, from the density at the nucleus by a straight line that is fitted to the measured shifts of 7 sites. So few sites make the known error itself unsure, and five of them are complex ions, which we calculated in salts of our own choice.", "The remaining notes are on the crystal's structure and ground state.", "The crystal lies 18 meV per atom above another structure of this formula, one from the Materials Project in space group P2_13.", "Spin–orbit coupling narrows the gap in r²SCAN little, if at all. In our tests on such compounds of Pb, Bi or Po, that gap was typically 20 to 30% narrower than HSE06's, which may itself be too wide."]}, "run_times": {"this_property": ["r²SCAN single point with electric field gradients (12 atoms, 150 k-points): 23 s on 4 vCPUs (Intel Xeon).", "r²SCAN single point (12 atoms, 150 k-points): 27 s on 4 vCPUs (AMD EPYC).", "Together these used 3.3 vCPU-minutes."]}}